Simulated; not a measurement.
{"formula": "Sc5MgPt6", "space_group": "Immm", "property": "relaxed structure and formation energy", "method": {"name": "r²SCAN", "program": "our DFT code", "known_error": "On alloys and other crystals with few anions or none in our tests, it missed measured formation enthalpies by 0.05 eV per atom and volumes by 1.5% on average. Its competing phases and elements may have used any of our builds. Put on one zero, their energies agreed within 0.13 meV per atom in nine of ten, but about one magnetic run in fifty ended in another state."}, "notes": ["A learned potential took the relaxation's first steps, and DFT finished it. No distortion of lower symmetry was looked for, except any that an order of spins or orbitals brings, so the crystal may be unstable against one.", "The values with spin–orbit coupling rest on a further run, with no atom moved. All the others leave it out. In our tests on six compounds, our DFT code and VASP differed by 0.01 eV per atom on average in the coupling's effect on the formation energy.", "The hull is built from a list of measured and predicted phases of these elements, in the same method. Most of those were relaxed by a learned potential and then loosely by DFT, which in a few left the potential's cell as it was.", "In our tests the cohesive energies of 22 transition metals missed by 0.4 eV per atom on average, and a compound carries its elements' errors in proportion.", "The states at the Fermi level are averaged over about 0.1 eV.", "A label such as Sc1 counts that element's sites, in the structure's order.", "The formation energy is relative to hcp Sc (ferromagnetic in r²SCAN, unlike the real metal; the moments lower that metal by about 40 meV per Sc atom), hcp Mg and fcc Pt.", "Our list of phases has no other structure of this formula, so none was compared."], "structure": {"cell": {"a": 4.627, "b": 6.506, "c": 13.881}, "sites": [["Sc", "2a", 0, 0, 0], ["Sc", "4i", 0, 0, 0.3385], ["Sc", "4j", 0.5, 0, 0.1671], ["Mg", "2d", 0.5, 0, 0.5], ["Pt", "4h", 0, 0.2579, 0.5], ["Pt", "8l", 0, 0.2465, 0.1701]], "relaxed_in": "r²SCAN", "before_relaxation": {"source": "a calculated one from the Alexandria database", "space_group": "Immm", "cell": {"a": 4.664, "b": 6.494, "c": 13.996}, "sites": [["Sc", "2a", 0, 0, 0], ["Sc", "4i", 0, 0, 0.3378], ["Sc", "4j", 0.5, 0, 0.1664], ["Mg", "2d", 0.5, 0, 0.5], ["Pt", "4h", 0, 0.2558, 0.5], ["Pt", "8l", 0, 0.247, 0.1703]]}}, "values": {"formation_energy_eV_per_atom": -1.252, "energy_above_hull_meV_per_atom": 7, "cohesive_energy_eV_per_atom": 5.91, "band_gap_eV": 0.0, "states_at_fermi_level_per_eV_per_atom": 0.47, "unenhanced_sommerfeld_coefficient_mJ_per_K2_per_mol_of_atoms": 1.11, "density_g_per_cm3": 11.28, "volume_Å3_per_atom": 17.41, "magnetic_order": "none", "formation_energy_with_spin_orbit_eV_per_atom": -1.223, "band_gap_with_spin_orbit_eV": 0.0, "states_at_fermi_level_with_spin_orbit_per_eV_per_atom": 0.46, "dimensions_of_bonding": 3, "is_polar": false, "nearest_neighbours_Å": {"Sc–Pt": 2.8, "Mg–Pt": 2.86}, "neighbours": {"Sc1": "8 Pt (4 at 2.80 and 4 at 2.85 Å), 2 Mg at 3.25 Å and 4 Sc at 3.28 Å", "Sc2": "8 Pt (2 at 2.80 and 6 at 2.84 Å), 2 Mg at 3.22 Å and 4 Sc (2 at 3.25 and 2 at 3.32 Å)", "Sc3": "8 Pt (4 at 2.80 and 4 at 2.82 Å) and 6 Sc (2 at 3.25, 2 at 3.28 and 2 at 3.32 Å)", "Mg": "8 Pt (4 at 2.86 and 4 at 2.88 Å) and 6 Sc (4 at 3.22 and 2 at 3.25 Å)", "Pt1": "6 Sc at 2.80 Å, 2 Mg at 2.86 Å and 6 Pt (1 at 3.15, 4 at 3.31 and 1 at 3.36 Å)", "Pt2": "7 Sc at 2.80 to 2.85 Å, 1 Mg at 2.88 Å and 6 Pt (3 at 3.21, 1 at 3.30 and 2 at 3.31 Å)"}, "lowest_mixture_of_other_formulas": [{"formula": "ScPt", "space_group": "Cmcm", "share_of_atoms": 0.667, "formation_energy_eV_per_atom": -1.32, "structure_is_from": "OQMD"}, {"formula": "ScMgPt2", "space_group": "P4/mmm", "share_of_atoms": 0.333, "formation_energy_eV_per_atom": -1.14, "structure_is_from": "OQMD"}], "energy_above_that_mixture_meV_per_atom": 7}, "notes_on_the_results": {"notes": ["The ScPt in the mixture lies 15 meV per atom below a measured form, which is in space group Pm-3m (COD 1523662).", "The relaxed crystal is itself among the listed phases, one from Alexandria.", "No lower state came from starting with parallel spins."]}, "run_times": {"relaxation_and_ground_state": ["The learned potential PET-MAD, first guess at the structure, which DFT may not use (12 atoms): 8 s on 4 vCPUs (AMD EPYC).", "Our DFT code, r²SCAN single point, 4 runs (12 atoms): from 9 s (160 k-points, light settings) to 17 s (160 k-points, spin-polarised, light settings) on 4 vCPUs (AMD EPYC), summing to 54 s.", "Our DFT code, r²SCAN single point (12 atoms, 432 k-points): 9 s on 16 vCPUs (AMD EPYC).", "Our DFT code, r²SCAN relaxation, 2 runs (12 atoms): 13 s (200 k-points, 7 steps) and 18 s (432 k-points, 5 steps) on 16 vCPUs (AMD EPYC).", "Our DFT code, r²SCAN single point with band energies (12 atoms, 192 k-points, bands at 175 k-points): 14 s on 16 vCPUs (AMD EPYC).", "Our DFT code, r²SCAN single point with density of states (12 atoms, 135 k-points, 1,080-point k-mesh for the density of states): 11 s on 16 vCPUs (AMD EPYC).", "Our DFT code, r²SCAN+SOC single point with density of states (12 atoms, 135 k-points, 1,080-point k-mesh for the density of states): 42 s on 16 vCPUs (AMD EPYC).", "Together these used 33 vCPU-minutes."]}}